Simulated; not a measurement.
{"material": "amorphous SiO₂/largely crystalline HfO₂ with an oxide layer of 75% Ba and 25% Ti", "family": "dipole layers between amorphous silica and largely crystalline hafnia", "design": {"dopant": "Ba", "codopant": "Ti", "share": 25}, "added_cations_1e14_per_cm2": {"Ba": 5.44, "Ti": 1.81}, "method": "Learned potentials made this structure. NEP89 quenched the two films, and PET-MAD relaxed them, and then, with every mass set to 25 u, melted the middle of the stack at 5000 K, held it at 3200 K for 4.5 ps, cooled it to 1400 K in 9 ps and then to 100 K, and relaxed it. r²SCAN at 500 eV (PAW, Γ point, dipole correction) then relaxed it for up to 12 steps, towards 0.12 eV/Å. Atoms tagged 0 stayed where the potentials put them, and those tagged 2 moved as one body. The undoped stacks' and crystalline oxides' values were calculated beforehand in the DFT code, with the same PAW files. A threshold shift is the vacuum step of a blank, which is the same stack with a layer of HfO₂, less this stack's.", "check_against_measurements": "This method missed its check: for six elements, differences between mean shifts were 0.32 V off, where 0.25 was allowed and predicting no change gives 0.44. That supports a large change's direction, and not its size. The other quantities are unchecked. No measured shift was compared for Ba. Measured with Ti alone, in other stacks: about +0.25 V for 1 nm of its oxide (Maeng et al., Applied Physics Letters 96, 082905, 2010).", "limits": "There is no silicon channel, gate metal or fixed charge, and the layer was put at the interface by hand. The potentials have no explicit long-range electrostatics. PET-MAD's energies favour large dipoles more than r²SCAN's do, so it probably exaggerates differences between layers. The slab's free faces can set its gap. The melt's height is fixed by an assumed volume for each oxide, which the added thickness mostly repeats.", "note": "This is one small glass. Its step scatters from glass to glass by 0.6 to 1.2 V, depending on the layer, so only the mean of many is a prediction. A state's shares are as the DFT code divides it among the atoms, and another division would give other shares.", "zero_of_the_shifts": "The blank only adds HfO₂ to HfO₂, which should shift nothing, yet its vacuum step lies 0.26 ± 0.05 V from that of the stack with no layer, for an unknown cause. So the zero of these shifts is unsure by about that much, and those from the blank were mostly more negative than the measured ones.", "threshold_shift_of_all_cells_V": {"mean": -1.033, "standard_error": 0.081, "cells": 127, "mean_from_the_stack_with_no_layer": -0.768}, "r2SCAN": {"vacuum_step_hafnia_less_silica_eV": 0.726, "slab_gap_eV": 3.251, "highest_filled_state_shares": {"Si": 0.0, "O": 0.94, "Hf": 0.04, "Ba": 0.01, "Ti": 0.01}, "lowest_empty_state_shares": {"Si": 0.24, "O": 0.69, "Hf": 0.0, "Ba": 0.07, "Ti": 0.0}, "threshold_shift_V": -2.591, "largest_force_left_eV_per_angstrom": 0.11, "dopants": {"Ba": {"effective_coordination_number": 4.74, "oxygen_bond_angstrom": 2.641, "share_of_its_oxygens_on_Si": 0.45, "share_of_its_oxygens_on_Hf": 0.5}, "Ti": {"effective_coordination_number": 3.9, "oxygen_bond_angstrom": 1.841, "share_of_its_oxygens_on_Si": 0.11, "share_of_its_oxygens_on_Hf": 0.67}}, "Si_O_Si_bridges": 45, "oxygens_on_one_Si": 6, "O_O_bonds": 0}, "structure_from_the_learned_potentials": {"cell_angstrom": [10.5, 10.5, 30.0], "elements": "Si O O O O Si O Si O O O O O O O O Si O O O O Si Si O Si Si Si Si O O O O O O O O O Si O O O Si Si O O O Si O Si Si Si Si O O Si O O O O O O O Si Si O O Si Si O Si O O O O O O O Hf O O O O O O Hf Hf Hf Hf Hf Hf Hf O O Hf Hf Hf Hf Hf Hf Hf Hf Hf Hf O O O O O Hf O O O Hf O O Hf O O O O O O O O O O O O O Hf O O Hf O O O O O Hf O O O O O O Ba Ti O O O O Ba O O Ba O Ba Ti O Ba O Ba", "tags": "000001100110010111111111100010001000000110111110011101001001010011111110221112121112121112222121111112212212211121221112221222122211222211122112111111111111111111", "positions_angstrom": [[9.438, 1.567, 7.591], [3.667, 6.087, 7.75], [10.252, 8.343, 5.97], [7.912, 2.169, 7.744], [0.241, 3.894, 8.872], [1.174, 8.309, 11.967], [7.228, 1.64, 14.652], [0.986, 3.529, 7.499], [6.335, 0.138, 7.505], [6.782, 5.67, 11.858], [4.934, 10.097, 10.742], [3.45, 8.221, 9.274], [4.907, 9.695, 5.614], [2.491, 1.579, 13.521], [9.073, 8.654, 8.47], [1.083, 4.452, 13.572], [0.339, 5.501, 12.67], [6.962, 1.004, 11.909], [0.58, 5.189, 11.053], [4.368, 10.118, 13.278], [2.8, 8.543, 11.811], [6.406, 7.028, 11.01], [7.761, 1.745, 13.14], [9.205, 5.577, 12.787], [9.98, 4.877, 9.878], [6.342, 1.71, 7.861], [2.511, 9.424, 8.684], [1.383, 8.343, 6.174], [0.605, 9.545, 12.863], [2.467, 2.821, 7.621], [5.47, 8.047, 7.554], [5.261, 2.635, 7.044], [7.748, 3.344, 12.826], [9.355, 0.16, 6.81], [1.267, 4.969, 6.825], [10.402, 2.577, 6.735], [9.43, 6.233, 9.21], [3.481, 10.419, 6.025], [10.253, 1.352, 8.985], [1.66, 10.218, 9.81], [5.458, 6.593, 9.746], [2.72, 5.62, 6.504], [6.058, 2.366, 15.548], [8.675, 4.205, 10.576], [5.91, 1.76, 9.485], [5.435, 7.916, 12.028], [4.008, 1.266, 13.353], [7.583, 8.795, 6.225], [6.082, 9.27, 6.69], [5.662, 1.06, 10.929], [4.325, 9.141, 11.94], [9.271, 7.75, 9.792], [2.229, 6.995, 5.74], [9.602, 10.28, 10.957], [9.071, 9.065, 6.881], [2.196, 9.582, 5.455], [9.23, 1.045, 13.189], [1.453, 8.596, 7.78], [3.56, 4.339, 5.837], [7.811, 7.742, 10.58], [3.37, 10.364, 7.666], [0.16, 7.964, 10.694], [4.518, 7.212, 8.563], [3.714, 2.834, 6.524], [8.6, 8.926, 13.298], [0.845, 1.798, 11.257], [9.503, 10.008, 12.597], [8.079, 4.682, 12.014], [5.61, 1.714, 16.934], [0.349, 0.666, 10.305], [4.582, 1.871, 11.878], [3.457, 1.497, 5.594], [0.311, 9.791, 22.518], [3.816, 2.017, 22.727], [9.031, 0.407, 16.891], [3.418, 6.131, 19.27], [3.79, 0.856, 18.793], [7.314, 0.545, 24.107], [5.632, 3.318, 20.868], [7.31, 9.791, 22.52], [2.202, 2.491, 16.98], [5.763, 5.798, 20.244], [2.102, 3.706, 20.739], [5.562, 6.952, 24.538], [7.443, 4.561, 20.305], [3.814, 0.543, 24.106], [9.142, 1.722, 18.443], [7.275, 9.902, 20.436], [1.976, 7.537, 18.839], [2.062, 8.382, 23.003], [9.063, 3.135, 23.023], [9.061, 4.509, 24.492], [2.064, 1.695, 24.542], [9.122, 7.295, 19.157], [5.563, 8.382, 23.003], [0.343, 10.084, 20.339], [2.028, 2.147, 18.901], [5.604, 1.962, 19.044], [5.364, 7.328, 18.97], [4.024, 4.602, 20.434], [3.774, 10.035, 20.413], [7.312, 5.801, 24.117], [3.812, 5.802, 24.117], [5.487, 8.613, 20.88], [9.062, 6.95, 24.538], [5.561, 9.756, 24.47], [9.019, 8.586, 20.843], [2.06, 4.509, 24.491], [5.564, 3.134, 23.023], [6.401, 9.458, 16.163], [5.404, 6.691, 17.151], [2.06, 0.712, 20.643], [0.312, 5.801, 24.116], [8.707, 5.649, 15.733], [3.81, 4.542, 22.538], [0.313, 0.545, 24.106], [4.047, 3.418, 18.838], [9.09, 3.129, 16.849], [7.966, 5.601, 18.449], [0.311, 4.543, 22.536], [5.562, 4.51, 24.491], [7.313, 4.543, 22.536], [2.085, 8.607, 20.797], [0.313, 2.02, 22.727], [9.065, 9.754, 24.471], [2.061, 6.951, 24.536], [0.543, 0.766, 18.614], [3.813, 7.265, 22.721], [0.312, 7.264, 22.719], [9.063, 8.38, 23.003], [8.993, 5.89, 20.675], [9.03, 3.369, 20.952], [2.064, 3.134, 23.023], [9.064, 1.694, 24.545], [7.312, 7.264, 22.72], [7.314, 2.019, 22.728], [0.186, 3.193, 18.981], [7.177, 0.477, 18.645], [0.131, 4.555, 20.413], [5.565, 1.694, 24.545], [2.064, 9.756, 24.471], [0.501, 6.112, 19.126], [5.581, 0.638, 20.606], [3.808, 9.79, 22.518], [9.058, 0.594, 20.295], [0.468, 2.318, 15.111], [7.742, 9.647, 17.282], [0.225, 8.645, 18.884], [8.748, 8.086, 17.107], [6.357, 3.943, 15.829], [7.194, 8.42, 18.974], [3.591, 4.878, 16.708], [7.347, 3.089, 18.848], [4.782, 2.061, 14.536], [0.075, 7.75, 15.498], [2.109, 7.416, 16.896], [6.919, 7.335, 14.89], [7.98, 4.534, 16.85], [3.823, 8.722, 18.78], [2.493, 3.383, 11.456], [1.008, 6.981, 12.918], [3.909, 10.183, 16.534]]}, "structure_after_r2SCAN": {"cell_angstrom": [10.5, 10.5, 30.0], "elements": "Si O O O O Si O Si O O O O O O O O Si O O O O Si Si O Si Si Si Si O O O O O O O O O Si O O O Si Si O O O Si O Si Si Si Si O O Si O O O O O O O Si Si O O Si Si O Si O O O O O O O Hf O O O O O O Hf Hf Hf Hf Hf Hf Hf O O Hf Hf Hf Hf Hf Hf Hf Hf Hf Hf O O O O O Hf O O O Hf O O Hf O O O O O O O O O O O O O Hf O O Hf O O O O O Hf O O O O O O Ba Ti O O O O Ba O O Ba O Ba Ti O Ba O Ba", "tags": "000001100110010111111111100010001000000110111110011101001001010011111110221112121112121112222121111112212212211121221112221222122211222211122112111111111111111111", "positions_angstrom": [[9.438, 1.567, 7.591], [3.667, 6.087, 7.75], [10.252, 8.343, 5.97], [7.912, 2.169, 7.744], [0.241, 3.894, 8.872], [1.197, 8.288, 11.955], [7.255, 1.556, 14.562], [0.986, 3.529, 7.499], [6.335, 0.138, 7.505], [6.786, 5.635, 11.809], [4.956, 10.065, 10.698], [3.45, 8.221, 9.274], [4.907, 9.695, 5.614], [2.531, 1.554, 13.437], [9.073, 8.654, 8.47], [1.112, 4.427, 13.522], [0.345, 5.484, 12.656], [7.008, 0.961, 11.832], [0.599, 5.192, 11.035], [4.413, 10.115, 13.232], [2.83, 8.508, 11.804], [6.426, 7.013, 10.992], [7.802, 1.7, 13.071], [9.212, 5.549, 12.731], [9.991, 4.878, 9.88], [6.342, 1.71, 7.861], [2.511, 9.424, 8.684], [1.383, 8.343, 6.174], [0.652, 9.543, 12.831], [2.467, 2.821, 7.621], [5.47, 8.047, 7.554], [5.261, 2.635, 7.044], [7.745, 3.302, 12.766], [9.355, 0.16, 6.81], [1.267, 4.969, 6.825], [10.402, 2.577, 6.735], [9.43, 6.233, 9.21], [3.481, 10.419, 6.025], [10.253, 1.352, 8.985], [1.688, 10.238, 9.801], [5.476, 6.591, 9.718], [2.72, 5.62, 6.504], [6.124, 2.361, 15.426], [8.69, 4.179, 10.544], [5.91, 1.752, 9.46], [5.449, 7.89, 11.999], [4.051, 1.26, 13.29], [7.583, 8.795, 6.225], [6.082, 9.27, 6.69], [5.687, 1.027, 10.893], [4.351, 9.125, 11.913], [9.286, 7.749, 9.795], [2.229, 6.995, 5.74], [9.65, 10.269, 10.922], [9.071, 9.065, 6.881], [2.196, 9.582, 5.455], [9.277, 1.024, 13.125], [1.453, 8.596, 7.78], [3.56, 4.339, 5.837], [7.818, 7.74, 10.565], [3.37, 10.364, 7.666], [0.188, 7.959, 10.669], [4.518, 7.212, 8.563], [3.714, 2.834, 6.524], [8.651, 8.887, 13.217], [0.861, 1.84, 11.222], [9.547, 9.989, 12.557], [8.086, 4.646, 11.98], [5.673, 1.7, 16.793], [0.376, 0.685, 10.301], [4.613, 1.851, 11.811], [3.457, 1.497, 5.594], [0.433, 9.711, 22.306], [3.938, 1.937, 22.514], [9.153, 0.326, 16.71], [3.546, 6.094, 19.089], [3.905, 0.816, 18.634], [7.436, 0.465, 23.894], [5.747, 3.253, 20.662], [7.432, 9.711, 22.307], [2.333, 2.408, 16.811], [5.891, 5.727, 20.031], [2.219, 3.632, 20.506], [5.684, 6.872, 24.325], [7.57, 4.498, 20.115], [3.936, 0.463, 23.893], [9.242, 1.666, 18.277], [7.386, 9.841, 20.24], [2.107, 7.483, 18.638], [2.184, 8.302, 22.79], [9.185, 3.055, 22.81], [9.183, 4.429, 24.279], [2.186, 1.615, 24.33], [9.252, 7.227, 18.97], [5.685, 8.302, 22.79], [0.456, 10.002, 20.123], [2.137, 2.095, 18.739], [5.71, 1.922, 18.896], [5.475, 7.273, 18.799], [4.15, 4.552, 20.237], [3.888, 9.975, 20.222], [7.434, 5.722, 23.904], [3.934, 5.722, 23.904], [5.593, 8.538, 20.664], [9.184, 6.871, 24.325], [5.683, 9.676, 24.257], [9.167, 8.523, 20.62], [2.182, 4.429, 24.279], [5.686, 3.054, 22.811], [6.484, 9.439, 15.976], [5.539, 6.629, 16.977], [2.16, 0.644, 20.446], [0.434, 5.721, 23.903], [8.87, 5.572, 15.564], [3.932, 4.462, 22.325], [0.435, 0.465, 23.893], [4.169, 3.384, 18.641], [9.149, 3.03, 16.654], [8.118, 5.531, 18.263], [0.433, 4.463, 22.324], [5.684, 4.43, 24.278], [7.435, 4.464, 22.324], [2.189, 8.537, 20.566], [0.435, 1.94, 22.514], [9.187, 9.674, 24.258], [2.183, 6.871, 24.323], [0.65, 0.714, 18.419], [3.935, 7.185, 22.508], [0.434, 7.185, 22.506], [9.185, 8.301, 22.79], [9.119, 5.83, 20.485], [9.156, 3.293, 20.727], [2.186, 3.054, 22.81], [9.186, 1.614, 24.332], [7.434, 7.185, 22.507], [7.436, 1.94, 22.516], [0.286, 3.148, 18.753], [7.272, 0.43, 18.453], [0.251, 4.49, 20.206], [5.687, 1.614, 24.332], [2.186, 9.676, 24.258], [0.636, 6.062, 18.939], [5.699, 0.568, 20.432], [3.93, 9.71, 22.305], [9.167, 0.522, 20.088], [0.532, 2.254, 15.064], [7.826, 9.602, 17.099], [0.342, 8.583, 18.606], [8.762, 8.004, 16.9], [6.453, 3.931, 15.65], [7.311, 8.364, 18.793], [3.711, 4.823, 16.531], [7.453, 3.036, 18.655], [4.834, 2.112, 14.412], [0.188, 7.847, 15.465], [2.279, 7.363, 16.692], [7.009, 7.241, 14.84], [8.103, 4.481, 16.678], [3.948, 8.679, 18.574], [2.531, 3.411, 11.528], [1.01, 6.964, 12.9], [4.018, 10.154, 16.391]]}, "run_times": ["melt and quench of 2 cells with the learned potential PET-MAD, 64 runs (162 atoms): 2,388 to 5,431 s each on 4 vCPUs (AMD EPYC, Intel Xeon).", "r²SCAN relaxation, 127 runs (162 atoms): 102 to 823 s each on 16 vCPUs (AMD EPYC, Intel Xeon).", "HSE06 single point, 4 runs (162 atoms): 502 to 1,070 s each on 16 vCPUs (AMD EPYC, Intel Xeon)."]}